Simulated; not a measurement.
{"formula": "YMgGa", "space_group": "P6_3/mmc", "property": "electric field gradients and quadrupole couplings", "method": {"name": "r²SCAN", "program": "dft", "known_error": "In our tests on 74 crystals, 83 quadrupole couplings of various elements lay typically 10% from the measured ones, and within 25% four times in five, though small ones can be far off."}, "notes": ["The gradients are for atoms at rest. Vzz is the tensor's principal value of largest size. A coupling is the size of eQVzz/h, for the isotope's tabulated quadrupole moment Q (Stone, IAEA, INDC(NDS)-0833, 2021)."], "caution": "Some of these results are doubtful; see the notes after them.", "structure": {"cell": {"a": 4.988, "c": 6.14}, "sites": [["Y", "2c", "1/3", "2/3", 0.25], ["Mg", "2a", 0, 0, 0], ["Ga", "2d", "1/3", "2/3", 0.75]], "relaxed_in": "r²SCAN", "starting_structure": "a calculated one from the Open Quantum Materials Database"}, "values": {"sites": {"Y": {"Vzz_1e21_V_per_m2": -3.94, "asymmetry": 0.0}, "Mg": {"Vzz_1e21_V_per_m2": -0.01}, "Ga": {"Vzz_1e21_V_per_m2": -3.27, "asymmetry": 0.0, "Vzz_axis": "along c (towards a neighbouring Y)", "isotope": "69Ga", "quadrupole_coupling_size_MHz": 13.5, "highest_NQR_line_MHz": 6.75}}}, "ground_state": {"method": "r²SCAN", "program": "dft", "energy_above_hull_meV_per_atom": 61, "magnetic_order": "none"}, "notes_on_the_results": {"notes": ["By Löwdin's projections, Ga's p orbital along the axis of Vzz holds 0.98 electrons, and the two across it 0.98 each on average. These counts move charge from anions to cations, so they compare only between sites with like neighbours, and to about 0.03 electron. In our tests an imbalance of under 0.2 electron followed the gradient poorly.", "At Y and Mg, a coarser mesh of k-points may change the gradient by up to a quarter, or by 0.04 × 10²¹ V/m² where it is small.", "At Mg the asymmetry comes out as 0.00, and 25Mg's coupling and highest NQR line as 0.036 and 0.011 MHz. Only Vzz is given as a value, and it shows only that the gradient is near zero, since in a metal so small a one may be mostly the k-mesh's noise.", "The remaining notes are on the crystal's structure and ground state.", "The crystal's relaxation began in space group Pnma with 12 atoms in the primitive cell, and ended within 0.03 Å of the higher symmetry of space group P6_3/mmc.", "The crystal lies 61 meV per atom above another structure of this formula, a measured one (COD 2216819) in space group P-62m."]}, "run_times": {"this_property": ["r²SCAN single point with electric field gradients (6 atoms, 4,046 k-points): 8 s on 16 vCPUs (Intel Xeon).", "r²SCAN single point with electric field gradients (6 atoms, 1,859 k-points): 20 s on 4 vCPUs (Intel Xeon).", "r²SCAN single point (6 atoms, 800 k-points): 14 s on 4 vCPUs (Intel Xeon).", "Together these used 4.4 vCPU-minutes."]}}